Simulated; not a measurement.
{"formula": "Dy(IO3)3", "space_group": "P2_1/c", "property": "point defect", "of": {"defect": "interstitial H"}, "method": {"name": "r²SCAN supercell at one k-point, searched from several starting structures in PBEsol, corrected for its size, and set against HSE06's band edges", "program": "VASP 6.6.1, with our DFT code for the band edges and the permittivity, and pydefect 0.10.1 for the correction"}, "notes": ["Charges from +1 to −3 were calculated, in a supercell of 104 atoms whose images lie 11.1 Å apart. There, at one mean-value k-point, away from Γ, VASP relaxed 17 defect structures with PBEsol, and then, with r²SCAN, the best at each charge that the defect held. A relaxation stops, often at its first step in the second functional, once it is predicted to gain under 4 meV more in the first or 8 meV in the second, and that gain is counted. One that runs out of steps may have up to 50 meV left. The size correction (after Kumagai and Oba) uses a static permittivity of 8.3 to 9.8 by axis.", "Only its likeliest places were calculated, so a lower one may have been missed. Only the nearest neighbours are listed, so longer bonds may be left out.", "The remaining notes are on the crystal's structure and ground state.", "Dy is calculated as trivalent, with its 4f electrons held in the core, so their moment and levels are left out. Its PAW file is pslibrary's, regenerated with an added f projector that was set by agreement with VASP.", "The gap in r²SCAN is usually too narrow, but the 4f levels that are left out, above all Pr's and Tb's, can really lie inside a wide gap, and make the real one narrower still.", "The ground state's values with spin–orbit coupling are our DFT code's without it, plus the changes that VASP finds in r²SCAN, since our DFT code can't add it with our PAW files that hold 4f electrons in the core."], "caution": "Some of these results are doubtful; see the notes after them.", "structure": {"cell": {"a": 7.072, "b": 8.544, "c": 13.354, "beta": 99.3}, "sites": [["Dy", "4e", 0.17, 0.2426, 0.1452], ["I", "4e", 0.1641, 0.704, 0.1107], ["I", "4e", 0.2683, 0.025, 0.8894], ["I", "4e", 0.3298, 0.5448, 0.8558], ["O", "4e", 0.0206, 0.5268, 0.3893], ["O", "4e", 0.0313, 0.167, 0.4915], ["O", "4e", 0.1503, 0.6971, 0.8233], ["O", "4e", 0.1489, 0.5236, 0.1807], ["O", "4e", 0.2217, 0.2119, 0.8234], ["O", "4e", 0.3221, 0.0847, 0.0201], ["O", "4e", 0.3369, 0.0307, 0.2296], ["O", "4e", 0.3664, 0.6633, 0.0474], ["O", "4e", 0.4675, 0.1716, 0.6399]], "relaxed_in": "r²SCAN", "starting_structure": "a calculated one from the Materials Project"}, "values": {"stable_charges": null, "transition_levels": null, "formation_energy_with_fermi_level_at_valence_band_top_eV": null, "formation_energy_with_fermi_level_in_mid_gap_eV": null}, "ground_state": {"method": "r²SCAN", "program": "our DFT code", "energy_above_hull_meV_per_atom": 0, "magnetic_order_without_4f_moments": "none"}, "notes_on_the_results": {"notes": ["The band edges are HSE06's, by our DFT code, 4.9 eV apart. Aligned by the mean electrostatic potential, HSE06's valence-band top lies 0.59 eV below r²SCAN's, and its conduction-band bottom 0.37 eV above r²SCAN's, whose gap is 3.94 eV with the supercell's settings. These values leave out spin–orbit coupling, which narrows the ground state's gap by 0.05 eV. The 4f electrons of Dy are held in the core, so any band edge, level or trapping that they would bring is left out. Unless it is said below, a deep level stays put while those edges move, so its depth changes by that edge's shift.", "The defect's levels aren't settled, since at a charge of 0 a run didn't finish or didn't settle, and at a charge of −3 the whole cell rearranged. Started from the same rearrangement, the perfect supercell gains nothing that matters in PBEsol, so the rearrangement is the defect's own, and reaches too far for this cell.", "The study goes on without counting those runs of the defect, so none of the numbers below is settled. As the Fermi level rises through the gap, the defect's charge goes from +1 to −1, then −3. (+1/−1) lies 2.86 eV above the valence-band top and 2.04 eV below the conduction-band bottom. It takes more than one electron at once (negative U), and there the charge 0 lies 0.10 eV higher. (−1/−3) lies 4.60 eV above the valence-band top and 0.30 eV below the conduction-band bottom. It takes more than one electron at once (negative U), and there the charge −2 lies 1.19 eV higher. A missing state could only deepen the donor level.", "At a charge of +1, it has 1 O at 1.02 Å. At a charge of −1, it has 1 O at 0.97 Å. At a charge of −3, it has 1 I at 1.76 Å, and 3 O atoms have moved 0.9 to 1.1 Å off their sites.", "Formation energy, not settled: 1.26 eV with the Fermi level in mid-gap (−1.19 eV at the valence-band top and −0.99 eV at the conduction-band bottom), with a chemical potential, counted from the element at 0 K, of −1.57 eV for H, in equilibrium with I₂ gas at 1000 K and 1 bar, solid DyO(IO₃) (structure by analogy) and solid Dy(IO₃)₃·2H₂O from the Materials Project. By these energies the crystal can't form from I₂ and O₂ at 1000 K and 1 bar (−1.06 eV for I and −1.10 eV for O), so the growth that needs the least of those gases is taken, whether or not it is the best. Steam and other gaseous compounds are counted only as solids at 0 K, so in a crystal that hydrogen reduces easily the true energy is higher. Where the energy is below zero, the defect would form until it had moved the Fermi level. The competing phases have Dy only as trivalent, so a real phase with another valence could raise the defect's least cost. From H₂ gas at 1000 K and 1 bar, whatever else that would form, H⁺ costs −2.06 eV with the Fermi level at the valence-band top.", "At a charge of −1 the defect can capture a hole from the valence-band top, which frees 2.75 eV. Its luminescence isn't settled, since its levels aren't, so these numbers are only for information. The atoms then move, by 6.9 amu^½ Å in mass-weighted distance, and give 1.08 eV to phonons, so the emission peaks at 1.67 eV. Of that relaxation, 0.23 eV is the correction for the cell's size, mostly for the ions' polarisation beyond it. The motion and its forces are only those within the cell. By the forces that set off that motion, the phonons' mean energy is 50 meV, and so the Huang–Rhys factor is 21. That makes the band 0.55 eV wide at half its height in the cold, and 0.63 eV at 300 K. The two states' parabolas cross 0.64 eV up, which is the classical barrier to capture without light. Any error in HSE06's gap passes into these energies. This capture is at the level (0/−1), 2.75 eV above the valence-band top and 2.15 eV below the conduction-band bottom. That isn't among the levels above, since the state at a charge of 0 misses being stable by 0.10 eV where it comes nearest. In that state, with one unpaired electron and 45% of the atoms' spin on one I, it has 1 O at 0.98 Å.", "At a charge of 0 and −3 at least one starting structure didn't settle, or rearranged the whole cell, and is left out. In r²SCAN the lowest state at a charge of −1 came from the proton's own structure, and lies 1.44 eV below the best from the other starting structures. From +1 to that state the H stays bonded to O, and one I–O bond lengthens from 1.94 to 3.08 Å.", "These further numbers aren't settled. Another state at a charge of −3 isn't counted, since the whole cell rearranged. If it is counted, then by r²SCAN's own states, at +1, 0, −1, −2 and −3, (−1/−3) lies 0.46 eV below the conduction-band bottom.", "Another form of this crystal is 5 meV per atom lower, so this one may be unstable to a distortion that this supercell can't hold."], "on_the_method": {"known_error": "This sort of defect wasn't checked systematically, but donors' levels deeper than 0.1 eV were 0.4 eV from measured ones on average, and anion vacancies' 0.6 eV; formation energies were 0.5 eV off for Schottky and Frenkel pairs, nearly all in halides, and a like calculation of neutral oxygen vacancies was 0.8 eV off."}}, "run_times": {"this_property": ["Our DFT code, r²SCAN single point (52 atoms, 18 k-points): 11 s on 16 vCPUs (AMD EPYC).", "Our DFT code, HSE06 single point with band energies (52 atoms, 12 k-points, bands at 3 k-points): 6.0 min on 32 vCPUs (AMD EPYC).", "Our DFT code, r²SCAN single point with band energies (52 atoms, 24 k-points, bands at 4 k-points): 29 s on 16 vCPUs (AMD EPYC).", "Our DFT code, r²SCAN DFPT Γ-point phonons, permittivity and Born charges with their ground state (52 atoms, 18 k-points, 32-point k-mesh for the field's response in a reduced basis): 1.8 h on 16 vCPUs (AMD EPYC).", "pydefect, finite-size charge corrections, 21 runs: 2 to 4 s each on 4 vCPUs, summing to 57 s.", "Its runs, timed or not, include those on the perfect crystal, and any on an element, but not those behind its hull of competing phases."]}}